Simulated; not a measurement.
{"formula": "Ti8Nb2Rh", "space_group": "C2/m", "property": "magnetic moments under pressure", "method": {"name": "r²SCAN, from cells of slightly less and more volume with the shape and atoms relaxed, at 0 K", "program": "dft", "known_error": "In our tests of r²SCAN on three strongly magnetic metals, the net moment's fall with pressure was within 12% of the measured one in two of them, but three times too small in YFe₂, and in 29 crystals whose d ln m/d ln V was 1 or more, another meta-GGA found no magnetic order in half, and typically differed by a factor of two in the rest."}, "caution": "The crystal's structure or ground state is in some doubt; see the notes after the results.", "values": {"log_moment_slope_with_log_volume": 7.5, "hydrostatic_bulk_modulus_GPa": 129}, "structure": {"cell": {"a": 15.319, "b": 4.511, "c": 5.369, "beta": 90.49}, "sites": [["Ti", "4i", 0.0819, 0, 0.5854], ["Ti", "4i", 0.1692, 0, 0.0979], ["Ti", "4i", 0.3551, 0, 0.1987], ["Ti", "4i", 0.4554, 0, 0.7245], ["Nb", "4i", 0.2684, 0, 0.6488], ["Rh", "2a", 0, 0, 0]], "relaxed_in": "r²SCAN", "starting_structure": "a calculated one from the Alexandria database"}, "ground_state": {"method": "r²SCAN", "program": "dft", "energy_above_hull_meV_per_atom": 39, "magnetic_order": "antiferromagnetic", "kind_of_order_is_decided_in_this_method": false}, "notes_on_the_results": {"notes": ["With 2% less and more volume (steps of 0.02 in ln V), and the shape and atoms relaxed, in the same magnetic order, the pressure changes by +2.68 and −2.49 GPa, which is a bulk modulus of 129 GPa. Each 1% of volume changes a by 0.34%, b by 0.28% and c by 0.38%, and the angles too.", "The integral of the spin density's size, which is 0.34 μB per atom, changes by −15.35% when squeezed and by +14.65% when stretched, so d ln m/d ln V is 7.50.", "The remaining notes are on the crystal's structure and ground state.", "The magnetic order is undecided, since the lowest states are too close to rank with confidence. DFT often gives a metal weak moments that the real one lacks, so this one's may not be real."]}, "run_times": {"this_property": ["r²SCAN relaxation in a fixed cell, 9 runs (11 atoms, 480 k-points, spin-polarised): from 3.1 min (2 steps) to 6.1 min (5 steps) on 16 vCPUs (Intel Xeon), summing to 38 min."]}}